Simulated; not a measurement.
{"formula": "RaCO3", "space_group": "Pnma", "property": "spin–orbit splittings at the band edges", "method": {"name": "r²SCAN with spin–orbit coupling", "program": "dft", "known_error": "In our tests on 11 semiconductors with no atom heavier than tellurium, r²SCAN's split-off energies were typically 5% under the measured ones (in Carrier and Wei, arXiv:cond-mat/0403409), while its gaps are usually too narrow, and its spin splittings have had only one test against measurement (Sakano et al., arXiv:1205.3005)."}, "notes": ["The bands, and so the gap, were made self-consistent with spin–orbit coupling, with no atom moved.", "The crystal has an inversion, which with time reversal keeps every level twofold, so no band's spins are split.", "The remaining notes are on the crystal's structure and ground state.", "Nearly all the compounds of Ra from which the hull is built are copies of like elements' compounds, so a missing competing phase is likelier than usual.", "The gap in r²SCAN is typically 20 to 30% too narrow, by our tests."], "values": {"r²SCAN_gap_without_the_coupling_eV": 5.02, "r²SCAN_gap_with_the_coupling_eV": 5.02, "valence_top_at": "Γ", "conduction_bottom_at": "Γ", "valence_spin_splitting_meV": 0, "valence_spin_splitting_coefficient_α_eV_Å": 0, "conduction_spin_splitting_meV": 0, "conduction_spin_splitting_coefficient_α_eV_Å": 0}, "structure": {"cell": {"a": 6.639, "b": 5.442, "c": 9.173}, "sites": [["Ra", "4c", 0.2462, 0.25, 0.0837], ["C", "4c", 0.0782, 0.25, 0.7446], ["O", "4c", 0.0842, 0.25, 0.604], ["O", "8d", 0.0783, 0.0446, 0.815]], "relaxed_in": "r²SCAN", "starting_structure": "a guess, made by putting other elements into another crystal's structure, with its cell estimated from like compounds, by learned potentials and a fit to DFT's volumes"}, "ground_state": {"method": "r²SCAN", "program": "dft", "energy_above_hull_meV_per_atom": 0, "magnetic_order": "none"}, "notes_on_the_results": {"notes": ["Without the coupling, neither edge is a threefold level that lies clear of the other bands, so no split-off energy is given."]}, "run_times": {"this_property": ["r²SCAN+SOC single point with band energies (20 atoms, 36 k-points, with a search for the band edges over many further k-points): 7.1 min on 16 vCPUs (Intel Xeon)."]}}